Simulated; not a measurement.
{"formula": "KLiHfF6", "space_group": "P-31c", "property": "relaxed structure and formation energy", "method": {"name": "r²SCAN", "program": "dft", "known_error": "On oxides and halides in our tests, it missed measured formation enthalpies by 0.07 eV per atom and volumes by 1% on average. Its competing phases and elements may have used any of our builds. Put on one zero, their energies agreed within 0.13 meV per atom in nine of ten, but about one magnetic run in fifty ended in another state."}, "notes": ["A learned potential took the relaxation's first steps, and DFT finished it. No distortion of lower symmetry was looked for, except any that an order of spins or orbitals brings, so the crystal may be unstable against one.", "The values with spin–orbit coupling rest on a further run, with no atom moved. All the others leave it out.", "The hull is built from a list of measured and predicted phases of these elements, in the same method. Most of those were relaxed by a learned potential and then loosely by DFT, which in a few left the potential's cell as it was.", "In our tests the cohesive energies of 22 transition metals missed by 0.4 eV per atom on average, and a compound carries its elements' errors in proportion.", "The formation energy is relative to bcc K, bcc Li, hcp Hf and F₂ molecules.", "Our list of phases has no other structure of this formula, so none was compared.", "The gap of a halide in r²SCAN is typically 25 to 35% too narrow, by our tests."], "structure": {"cell": {"a": 5.361, "c": 11.434}, "sites": [["K", "2b", 0, 0, 0], ["Li", "2c", "1/3", "2/3", 0.25], ["Hf", "2d", "2/3", "1/3", 0.25], ["F", "12i", 0.0048, 0.3788, 0.6523]], "relaxed_in": "r²SCAN", "before_relaxation": {"source": "a calculated one from the Alexandria database", "space_group": "P-31c", "cell": {"a": 5.47, "c": 11.439}, "sites": [["K", "2b", 0, 0, 0], ["Li", "2c", "1/3", "2/3", 0.25], ["Hf", "2d", "2/3", "1/3", 0.25], ["F", "12i", 0.0103, 0.3839, 0.6517]]}}, "values": {"formation_energy_eV_per_atom": -3.681, "energy_above_hull_meV_per_atom": 31, "cohesive_energy_eV_per_atom": 5.24, "band_gap_eV": 8.43, "gap_is_direct": false, "least_direct_gap_eV": 8.48, "density_g_per_cm3": 3.95, "volume_Å3_per_atom": 15.81, "magnetic_order": "none", "formation_energy_with_spin_orbit_eV_per_atom": -3.68, "band_gap_with_spin_orbit_eV": 8.43, "least_direct_gap_with_spin_orbit_eV": 8.47, "dimensions_of_bonding": 3, "is_polar": false, "nearest_neighbours_Å": {"Hf–F": 2.0, "Li–F": 2.04, "K–F": 2.67}, "neighbours": {"K": "6 F at 2.67 Å [KF₆ octahedron, angles 82 to 98°]", "Li": "6 F at 2.04 Å [LiF₆ octahedron, angles 79 to 96°]", "Hf": "6 F at 2.00 Å [HfF₆ octahedron, angles 81 to 96°]", "F": "1 Hf at 2.00 Å, 1 Li at 2.04 Å and 1 K at 2.67 Å"}, "shortest_distances_of_other_pairs_Å": {"Li–Hf": 3.1}, "lowest_mixture_of_other_formulas": [{"formula": "KHfF5", "space_group": "P-1", "share_of_atoms": 0.389, "formation_energy_eV_per_atom": -3.863, "structure_is_by_analogy": true}, {"formula": "Li4HfF8", "space_group": "Pnma", "share_of_atoms": 0.361, "formation_energy_eV_per_atom": -3.551, "structure_is_by_analogy": true}, {"formula": "K2HfF6", "space_group": "C2/c", "share_of_atoms": 0.25, "formation_energy_eV_per_atom": -3.712, "structure_is_from": "the Materials Project"}], "energy_above_that_mixture_meV_per_atom": 31}, "notes_on_the_results": {"notes": ["Through its 6 F, Li shares edges with 3 Hf. Through its 6 F, Hf shares edges with 3 Li. That count leaves out K.", "No moments survive from a start with parallel spins.", "The band gap is indirect, from M to Γ. The least direct gap lies at Γ."]}, "run_times": {"relaxation_and_ground_state": ["The learned potential PET-MAD, first guess at the structure, which DFT may not use (18 atoms): 22 s on 4 vCPUs (Intel Xeon).", "r²SCAN single point, 3 runs (18 atoms): from 13 s (32 k-points) to 29 s (196 k-points) on 4 vCPUs (Intel Xeon), summing to 64 s.", "r²SCAN relaxation (18 atoms, 48 k-points, 5 steps): 24 s on 4 vCPUs (Intel Xeon).", "r²SCAN single point with band energies, 2 runs (18 atoms, 48 k-points): 25 s (bands at 36 k-points) and 28 s (bands at 30 k-points) on 4 vCPUs (Intel Xeon).", "r²SCAN+SOC single point with band energies (18 atoms, 32 k-points, bands at 8 k-points): 13 s on 16 vCPUs (Intel Xeon).", "Together these used 14 vCPU-minutes."]}}